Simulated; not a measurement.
{"formula": "Pd2Au3Ga2", "space_group": "C2/m", "property": "relaxed structure and formation energy", "method": {"name": "r²SCAN", "program": "dft", "known_error": "On alloys and other crystals with few anions or none in our tests, it missed measured formation enthalpies by 0.05 eV per atom and volumes by 1.5% on average. Its competing phases and elements may have used any of our builds. Put on one zero, their energies agreed within 0.13 meV per atom in nine of ten, but about one magnetic run in fifty ended in another state."}, "notes": ["DFT took every step of the relaxation. No distortion of lower symmetry was looked for, except any that an order of spins or orbitals brings, so the crystal may be unstable against one.", "The values with spin–orbit coupling rest on a further run, with no atom moved. All the others leave it out.", "The hull is built from a list of measured and predicted phases of these elements, in the same method. Most of those were relaxed by a learned potential and then loosely by DFT, which in a few left the potential's cell as it was.", "In our tests the cohesive energies of 22 transition metals missed by 0.4 eV per atom on average, and a compound carries its elements' errors in proportion.", "The states at the Fermi level are averaged over about 0.1 eV.", "A label such as Au1 counts that element's sites, in the structure's order.", "The formation energy is relative to fcc Pd (ferromagnetic in r²SCAN, unlike the real metal; the moments lower that metal by about 10 meV per Pd atom), fcc Au and α-Ga.", "Our list of phases has no other structure of this formula, so none was compared."], "caution": "Some of these results are doubtful; see the notes after them.", "structure": {"cell": {"a": 9.387, "b": 3.842, "c": 6.242, "beta": 92.94}, "sites": [["Pd", "4i", 0.4026, 0, 0.3227], ["Au", "2a", 0, 0, 0], ["Au", "4i", 0.298, 0, 0.8489], ["Ga", "4i", 0.1272, 0, 0.4105]], "relaxed_in": "r²SCAN", "before_relaxation": {"source": "a calculated one from the Alexandria database", "space_group": "C2/m", "cell": {"a": 9.614, "b": 3.84, "c": 6.3, "beta": 93.63}, "sites": [["Pd", "4i", 0.4069, 0, 0.3175], ["Au", "2a", 0, 0, 0], ["Au", "4i", 0.2966, 0, 0.8477], ["Ga", "4i", 0.1295, 0, 0.4157]]}}, "values": {"formation_energy_eV_per_atom": -0.289, "energy_above_hull_meV_per_atom": 90, "cohesive_energy_eV_per_atom": 3.74, "band_gap_eV": 0.0, "states_at_fermi_level_per_eV_per_atom": 0.29, "unenhanced_sommerfeld_coefficient_mJ_per_K2_per_mol_of_atoms": 0.68, "density_g_per_cm3": 13.93, "volume_Å3_per_atom": 16.06, "magnetic_order": "none", "formation_energy_with_spin_orbit_eV_per_atom": -0.292, "band_gap_with_spin_orbit_eV": 0.0, "states_at_fermi_level_with_spin_orbit_per_eV_per_atom": 0.29, "dimensions_of_bonding": 3, "is_polar": false, "nearest_neighbours_Å": {"Pd–Ga": 2.57, "Au–Ga": 2.63}, "neighbours": {"Pd": "5 Ga (2 at 2.57, 1 at 2.67 and 2 at 2.88 Å), 1 Pd at 2.80 Å and 6 Au at 2.86 to 3.07 Å", "Au1": "2 Ga at 2.77 Å, 6 Au (4 at 2.83 and 2 at 3.00 Å) and 4 Pd at 2.96 Å [cuboctahedron]", "Au2": "3 Ga (2 at 2.63 and 1 at 3.10 Å), 5 Au (2 at 2.83, 2 at 2.87 and 1 at 3.00 Å) and 4 Pd (2 at 2.86, 1 at 3.06 and 1 at 3.07 Å)", "Ga": "5 Pd (2 at 2.57, 1 at 2.67 and 2 at 2.88 Å), 4 Au (2 at 2.63, 1 at 2.77 and 1 at 3.10 Å) and 1 Ga at 2.69 Å"}, "lowest_mixture_of_other_formulas": [{"formula": "PdAuGa", "space_group": "P-62m", "share_of_atoms": 0.857, "formation_energy_eV_per_atom": -0.442, "structure_is_from": "Alexandria"}, {"formula": "Au", "share_of_atoms": 0.143}], "energy_above_that_mixture_meV_per_atom": 90}, "notes_on_the_results": {"notes": ["Started from a learned potential's guess instead, DFT relaxes the crystal into another form, which isn't clearly lower.", "No lower state came from starting with parallel spins."]}, "run_times": {"relaxation_and_ground_state": ["The learned potential PET-MAD, first guess at the structure, which DFT may not use (7 atoms): 19 s on 4 vCPUs (Intel Xeon).", "r²SCAN single point, 8 runs (7 atoms): from 11 s (288 k-points, light settings) to 25 s (288 k-points, spin-polarised, light settings) on 4 vCPUs (AMD EPYC), summing to 2.4 min.", "r²SCAN single point, 2 runs (7 atoms): 8 s (800 k-points) and 10 s (810 k-points) on 16 vCPUs (AMD EPYC).", "r²SCAN relaxation, 4 runs (7 atoms): from 11 s (360 k-points, 10 steps) to 25 s (810 k-points, 9 steps) on 16 vCPUs (AMD EPYC), summing to 81 s.", "r²SCAN relaxation (7 atoms, 120 k-points, 5 steps): 14 s on 4 vCPUs (AMD EPYC).", "r²SCAN single point with band energies (7 atoms, 400 k-points, bands at 546 k-points): 8 s on 16 vCPUs (AMD EPYC).", "r²SCAN single point with density of states (7 atoms, 162 k-points, 1,296-point k-mesh for the density of states): 8 s on 16 vCPUs (AMD EPYC).", "r²SCAN+SOC single point with density of states (7 atoms, 162 k-points, 1,296-point k-mesh for the density of states): 26 s on 16 vCPUs (AMD EPYC).", "Together these used 49 vCPU-minutes."]}}